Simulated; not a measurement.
{"formula": "CsSbSe2", "space_group": "P2_1/c", "property": "the gap in a hybrid whose exact exchange follows the crystal's screening at every distance", "method": {"name": "a range-separated dielectric-dependent hybrid, starting from the crystal as relaxed in r²SCAN+rVV10", "program": "dft", "run_in": "DD-RSH-CAM with spin–orbit coupling", "in_general": "DD-RSH-CAM (Chen et al., 2018, Phys. Rev. Materials 2, 073803) has full exact exchange at short range, and at long range a share 1/ε∞, by r²SCAN. Elements beyond Ni bring spin–orbit coupling, except beside some lanthanides. Zero-point motion is omitted. On 37 semiconductors without O or Cu, at measured cells, its mean error was 0.16 eV, and plain HSE06's 0.22. Many oxides' gaps are 0.5 to 1 eV too wide. The DFT code gives the permittivity, the screening and the levels. Our own scripts fit the range, and find the band edges, taking levels between the k-mesh's points from a like hybrid of shorter range."}, "caution": "Some of these results are doubtful; see the notes after them.", "values": {"band_gap_by_DD-RSH-CAM_in_eV": 2.32, "excess_of_the_least_direct_gap_over_the_band_gap_by_DD-RSH-CAM_in_eV": 0.26, "electronic_permittivity_by_r²SCAN": 6.24, "inverse_range_of_the_screening_in_Å⁻¹": 1.13}, "structure": {"cell": {"a": 7.569, "b": 10.193, "c": 7.477, "beta": 102.74}, "sites": [["Cs", "4e", 0.1655, 0.5614, 0.2881], ["Sb", "4e", 0.4096, 0.1692, 0.369], ["Se", "4e", 0.1725, 0.2477, 0.5453], ["Se", "4e", 0.3233, 0.5699, 0.7964]], "relaxed_in": "r²SCAN+rVV10", "starting_structure": "a measured one from the Crystallography Open Database"}, "notes_on_the_results": {"notes": ["The DFT code calculated the crystal as relaxed in r²SCAN+rVV10, with no atom moved, and made its orbitals self-consistent in the dielectric-dependent hybrid DD-RSH-CAM. Here its share of exact exchange falls from 100% at short range to 16.0% at long range, and the rest is PBE's. The share is half way down when two electrons are 0.42 Å apart.", "The share at long range is the inverse of the electronic permittivity, which by perturbation theory in r²SCAN is 6.24, the mean of the principal values 4.61, 6.64 and 7.47. One share is a rough description of screening that differs so much by direction.", "The inverse range, μ = 1.13 Å⁻¹, is fitted to the screening, as calculated at 1280 wavevectors in the random-phase approximation on r²SCAN's bands.", "Band gap in DD-RSH-CAM, with spin–orbit coupling: 2.32 eV, indirect, from a point near k = (0.01, 0, 0.37) to the zone-boundary point k = (0.5, 0, 0). The least direct gap is 2.58 eV, at the zone-boundary point k = (0.5, 0, 0). Without the coupling the band gap is 2.35 eV. The change that the coupling makes was found on a coarser k-mesh. Here k is in the reciprocal axes of the conventional cell."]}, "run_times": {"this_calculation": ["r²SCAN DFPT permittivity and Born charges with their ground state (16 atoms, 36 k-points, further k-points of its own for the field's response): 2.0 min on 16 vCPUs (Intel Xeon).", "RPA@r²SCAN dielectric matrix at one q-point with its ground state (16 atoms, 2 k-points, 2,347 empty bands, 100 eV screening cutoff): 2.5 min on 16 vCPUs (Intel Xeon).", "DD-RSH-CAM single point (16 atoms, 20 k-points): 96 s on 32 vCPUs (AMD EPYC).", "DD-RSH-CAM single point (16 atoms, 8 k-points): 2.6 min on 16 vCPUs (Intel Xeon).", "DD-RSH-CAM's screened stand-in single point with band energies (16 atoms, 20 k-points, bands at 7 k-points): 4.0 min on 32 vCPUs (AMD EPYC).", "DD-RSH-CAM's screened stand-in single point with band energies (16 atoms, 8 k-points, bands at 5 k-points): 3.1 min on 16 vCPUs (AMD EPYC).", "r²SCAN+SOC single point with band energies (16 atoms, 12 k-points, with a search for the band edges over many further k-points): 22 s on 16 vCPUs (Intel Xeon).", "DD-RSH-CAM+SOC single point (16 atoms, 8 k-points): 39 min on 16 vCPUs (Intel Xeon).", "DD-RSH-CAM's screened stand-in+SOC single point with band energies (16 atoms, 8 k-points, bands at 1 k-point): 17 min on 32 vCPUs (AMD EPYC).", "Together these used 26 vCPU-hours."]}}